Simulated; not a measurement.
{"formula": "Nb4SnC2S", "space_group": "P-6m2", "property": "orbital make-up of the electronic states", "method": {"name": "r²SCAN, with Löwdin's projections of the states", "program": "our DFT code", "known_error": "In our tests on 61 crystals, our DFT code and VASP agreed within 0.05 eV on a centre and 1 point on a share nine times in ten, but another choice of orbitals often changes a share by 10 to 60% of itself, and typically moves a centre by 0.1 eV, or by 0.3 for an early metal's d and 0.7 for a metal's p."}, "notes": ["Our DFT code projects the states on free atoms' orbitals, made orthogonal by Löwdin's method, and our own script averages over energy, so counts and shares are approximate.", "A shell's centre is the mean energy of the middle 80% of its filled states, over all its element's atoms, and its marks are the means around their 10% and 90% points. Its count includes its share of the bonds, so a formally empty shell has one too.", "Energies are from the Fermi level, and states are counted down to −17 eV. A shell may have gaps between its marks, so its centre is a mean and needn't be a level. Weight in a distant band can pull a mark far out, and the centre too.", "Densities of states are of both spins, and are converged to about 5%, except beside narrow peaks and in dips. Those at the Fermi level are averaged over about 0.1 eV, so beside a steep edge they take in its tail.", "The rest of the states lies in shells that aren't named, such as most elements' outer s, or in no orbital, as between the atoms. Most metals' empty p shells aren't projected on, so their neighbours' counts and shares take in part of that weight.", "These states are calculated without spin–orbit coupling, which would split Sn 5p."], "structure": {"cell": {"a": 3.295, "c": 12.656}, "sites": [["Nb", "2g", 0, 0, 0.3595], ["Nb", "2h", "1/3", "2/3", 0.1841], ["Sn", "1a", 0, 0, 0], ["C", "2i", "2/3", "1/3", 0.2695], ["S", "1d", "1/3", "2/3", 0.5]], "relaxed_in": "r²SCAN", "starting_structure": "a calculated one from the Open Quantum Materials Database"}, "values": {"filled_shells": {"Nb 4d": {"electrons_per_atom": 4.1, "centre_eV": -3.74, "lower_mark_eV": -8.8, "upper_mark_eV": -0.7}, "Sn 5s": {"electrons_per_atom": 1.4, "centre_eV": -8.01, "lower_mark_eV": -10.4, "upper_mark_eV": -3.8}, "Sn 5p": {"electrons_per_atom": 2.7, "centre_eV": -3.61, "lower_mark_eV": -7.8, "upper_mark_eV": -1.3}, "C 2p": {"electrons_per_atom": 3.2, "centre_eV": -4.89, "lower_mark_eV": -6.2, "upper_mark_eV": -3.5}, "S 3p": {"electrons_per_atom": 4.5, "centre_eV": -5.88, "lower_mark_eV": -7.6, "upper_mark_eV": -3.5}}, "states_at_the_fermi_level_per_eV_per_atom": 0.38, "mean_states_per_eV_per_atom_in_ranges_from_the_fermi_level": {"−1.5 to 0 eV": 0.37, "−0.3 to 0 eV": 0.38, "0 to 0.3 eV": 0.52, "0 to 1.5 eV": 0.66}, "shares_at_the_fermi_level_percent": {"Nb 4d": 80, "Sn 5p": 8, "C 2p": 5, "S 3p": 2, "Sn 5s": 1, "the rest": 4}, "states_at_the_fermi_level_per_eV_per_atom_of_its_element": {"Nb 4d": 0.6, "Sn 5s": 0.032, "Sn 5p": 0.23, "C 2p": 0.076, "S 3p": 0.075}}, "ground_state": {"method": "r²SCAN", "program": "our DFT code", "energy_above_hull_meV_per_atom": 0, "magnetic_order": "none"}, "notes_on_the_results": {"notes": ["Within 1.5 eV of the Fermi level the density of states, per eV and atom and averaged over about 0.1 eV, is highest (0.87) at +1.40 eV. Within 1.5 eV of the Fermi level it is lowest (0.20) at the lower end of that range."]}, "run_times": {"this_property": ["Our DFT code, r²SCAN single point with density of states (8 atoms, 432 k-points, 3,174-point k-mesh for the density of states): 57 s on 4 vCPUs (AMD EPYC)."]}}